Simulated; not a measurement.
{"material": "amorphous SiO₂/largely crystalline HfO₂ with an oxide layer of 75% B and 25% Sn", "family": "dipole layers between amorphous silica and largely crystalline hafnia", "design": {"dopant": "Sn", "codopant": "B", "share": 75}, "added_cations_1e14_per_cm2": {"B": 5.44, "Sn": 1.81}, "method": "Learned potentials made this structure. NEP89 quenched the two films, and PET-MAD relaxed them, and then, with every mass set to 25 u, melted the middle of the stack at 5000 K, held it at 3200 K for 4.5 ps, cooled it to 1400 K in 9 ps and then to 100 K, and relaxed it. r²SCAN at 500 eV (PAW, Γ point, dipole correction) then relaxed it for up to 12 steps, towards 0.12 eV/Å. Atoms tagged 0 stayed where the potentials put them, and those tagged 2 moved as one body. The undoped stacks' and crystalline oxides' values were calculated beforehand in the DFT code, with the same PAW files. A threshold shift is the vacuum step of a blank, which is the same stack with a layer of HfO₂, less this stack's.", "check_against_measurements": "This method missed its check: for six elements, differences between mean shifts were 0.32 V off, where 0.25 was allowed and predicting no change gives 0.44. That supports a large change's direction, and not its size. The other quantities are unchecked. No measured shift was compared for B. No measured shift was compared for Sn.", "limits": "There is no silicon channel, gate metal or fixed charge, and the layer was put at the interface by hand. The potentials have no explicit long-range electrostatics. PET-MAD's energies favour large dipoles more than r²SCAN's do, so it probably exaggerates differences between layers. The slab's free faces can set its gap. The melt's height is fixed by an assumed volume for each oxide, which the added thickness mostly repeats.", "note": "This is one small glass. Its step scatters from glass to glass by 0.6 to 1.2 V, depending on the layer, so only the mean of many is a prediction. A state's shares are as the DFT code divides it among the atoms, and another division would give other shares.", "zero_of_the_shifts": "The blank only adds HfO₂ to HfO₂, which should shift nothing, yet its vacuum step lies 0.26 ± 0.05 V from that of the stack with no layer, for an unknown cause. So the zero of these shifts is unsure by about that much, and those from the blank were mostly more negative than the measured ones. This layer's mean shift is negative from the blank and positive from the stack with no layer, so the calculation doesn't show which way it moves a threshold.", "threshold_shift_of_all_cells_V": {"mean": -0.013, "standard_error": 0.08, "cells": 111, "mean_from_the_stack_with_no_layer": 0.24}, "r2SCAN": {"vacuum_step_hafnia_less_silica_eV": -3.321, "slab_gap_eV": 3.136, "highest_filled_state_shares": {"O": 0.96, "Si": 0.03, "Hf": 0.0, "B": 0.0, "Sn": 0.0}, "lowest_empty_state_shares": {"O": 0.4, "Si": 0.0, "Hf": 0.58, "B": 0.0, "Sn": 0.02}, "threshold_shift_V": 1.952, "largest_force_left_eV_per_angstrom": 0.076, "dopants": {"B": {"effective_coordination_number": 2.9, "oxygen_bond_angstrom": 1.371, "share_of_its_oxygens_on_Si": 0.33, "share_of_its_oxygens_on_Hf": 0.56}, "Sn": {"effective_coordination_number": 4.67, "oxygen_bond_angstrom": 2.022, "share_of_its_oxygens_on_Si": 0.3, "share_of_its_oxygens_on_Hf": 0.5}}, "Si_O_Si_bridges": 43, "oxygens_on_one_Si": 11, "O_O_bonds": 0}, "structure_from_the_learned_potentials": {"cell_angstrom": [10.5, 10.5, 29.0], "elements": "O O Si O O O O Si Si O O Si O O O Si O O Si Si Si O O Si O O O Si O O Si Si O O O O O Si Si O O O Si Si O O Si O O Si O O O O O O O O O Si O Si Si O O O O Si Si O O Si Hf O O O Hf Hf O O O Hf O Hf O Hf Hf O O Hf Hf O O O O Hf O O O O Hf Hf O Hf Hf O O O O O O O O O Hf Hf Hf Hf O O O O O Hf O O Hf O O O O Hf O O O Hf Hf O O O Hf O O O B B O Sn Sn O B O O O O O O B B O O O O O B", "tags": "100010111010110001101101111100110011101101010001000101011110010100001000112212121111212222222122211212122112112211121222122111111112122211221221111111111111111111111", "positions_angstrom": [[8.195, 0.84, 10.687], [0.514, 7.755, 8.1], [7.578, 5.099, 6.138], [5.448, 2.96, 7.492], [10.37, 0.481, 11.689], [6.96, 9.418, 5.921], [8.545, 7.522, 11.391], [9.743, 3.535, 12.003], [2.583, 0.578, 9.524], [1.35, 4.02, 5.554], [1.742, 9.384, 12.735], [0.034, 3.964, 6.538], [1.165, 1.32, 9.729], [2.99, 2.851, 11.884], [3.249, 5.728, 5.784], [6.077, 6.374, 8.392], [7.47, 6.648, 5.564], [9.775, 6.094, 9.69], [10.011, 1.225, 10.239], [3.808, 7.034, 6.548], [3.947, 4.099, 11.417], [5.217, 4.352, 12.361], [5.039, 7.69, 5.719], [9.812, 10.202, 15.69], [0.706, 6.857, 11.726], [4.656, 6.929, 14.184], [5.813, 1.027, 10.842], [6.989, 7.701, 10.93], [6.71, 7.757, 7.825], [0.316, 5.029, 7.73], [6.87, 0.212, 9.876], [3.124, 9.313, 11.923], [4.504, 6.445, 7.922], [2.979, 3.756, 7.625], [9.7, 2.827, 10.572], [3.2, 0.049, 10.92], [9.266, 5.073, 12.045], [4.164, 3.02, 8.449], [9.706, 6.424, 11.259], [10.457, 10.212, 14.24], [4.05, 3.232, 5.301], [1.954, 6.146, 9.517], [5.555, 2.891, 5.886], [0.793, 0.156, 12.965], [9.461, 0.794, 8.732], [3.743, 1.508, 8.857], [9.966, 0.881, 7.202], [6.809, 9.126, 10.205], [0.534, 10.145, 6.89], [2.902, 4.169, 6.034], [2.411, 9.718, 8.629], [6.377, 6.5, 9.985], [6.595, 4.036, 5.374], [0.121, 4.026, 18.706], [0.008, 2.388, 6.926], [4.346, 9.354, 12.978], [6.212, 7.647, 12.323], [2.992, 5.385, 11.701], [3.105, 7.907, 11.126], [0.559, 6.25, 8.74], [9.084, 4.483, 5.972], [5.348, 8.222, 13.554], [1.488, 8.949, 7.544], [4.38, 3.854, 9.849], [8.576, 0.774, 6.392], [6.12, 1.372, 5.711], [6.996, 5.216, 7.673], [7.029, 0.372, 6.647], [2.186, 6.591, 11.062], [2.605, 8.134, 6.658], [6.599, 0.377, 8.271], [6.583, 7.89, 6.2], [10.138, 3.066, 16.599], [2.76, 8.898, 19.95], [6.458, 5.483, 23.691], [1.539, 0.235, 21.885], [4.324, 3.745, 19.591], [2.65, 8.982, 22.167], [8.349, 9.491, 15.558], [9.316, 3.734, 21.686], [0.267, 6.796, 18.438], [1.65, 5.311, 18.18], [7.981, 9.045, 20.055], [8.867, 3.753, 19.506], [4.016, 1.985, 23.655], [1.34, 8.646, 18.216], [0.063, 0.232, 23.272], [4.069, 0.236, 21.691], [9.264, 1.985, 23.646], [2.653, 1.985, 22.176], [7.9, 5.482, 22.163], [9.263, 5.488, 23.642], [6.459, 8.978, 23.691], [7.926, 0.182, 18.083], [1.207, 1.983, 23.699], [5.314, 0.23, 23.276], [4.066, 3.732, 21.692], [10.478, 9.026, 19.617], [3.274, 1.958, 20.008], [6.785, 3.731, 21.884], [4.11, 7.242, 19.482], [5.313, 7.23, 23.269], [1.599, 1.932, 16.822], [5.314, 3.731, 23.277], [7.902, 1.982, 22.169], [8.199, 5.539, 20.017], [5.901, 2.834, 18.992], [1.536, 3.733, 21.886], [1.278, 4.44, 16.394], [5.285, 8.895, 19.835], [9.313, 7.232, 21.68], [6.786, 0.232, 21.882], [5.367, 0.224, 18.081], [6.938, 1.546, 15.563], [6.715, 1.743, 17.528], [0.061, 3.733, 23.274], [6.666, 8.992, 18.348], [2.65, 5.485, 22.169], [1.205, 5.486, 23.693], [9.317, 0.237, 21.684], [5.233, 5.564, 18.879], [4.064, 7.23, 21.685], [6.458, 1.979, 23.695], [3.962, 0.097, 19.52], [8.31, 1.931, 20.112], [0.355, 1.175, 18.675], [9.311, 0.209, 19.557], [8.007, 7.588, 17.97], [3.49, 4.143, 14.529], [2.843, 5.473, 20.019], [2.713, 7.135, 17.946], [0.061, 7.232, 23.266], [5.343, 7.495, 17.683], [1.532, 7.233, 21.874], [4.016, 8.981, 23.642], [7.9, 8.982, 22.161], [5.218, 5.052, 14.279], [8.338, 3.152, 17.655], [6.784, 7.232, 21.874], [1.208, 8.98, 23.691], [9.143, 7.332, 19.487], [9.265, 8.984, 23.637], [4.014, 5.486, 23.647], [2.396, 0.06, 18.097], [5.709, 1.835, 15.041], [5.415, 6.086, 17.528], [1.728, 1.458, 13.312], [3.036, 3.198, 16.11], [6.963, 1.353, 12.433], [5.424, 5.354, 16.443], [1.852, 2.612, 12.567], [7.092, 4.297, 14.405], [5.477, 1.84, 13.716], [4.804, 2.143, 16.088], [7.72, 10.316, 13.385], [0.245, 9.356, 16.739], [6.28, 8.922, 14.698], [8.252, 3.711, 14.207], [1.464, 1.066, 17.883], [9.674, 1.236, 16.149], [3.231, 3.927, 17.951], [0.749, 3.454, 12.571], [8.476, 2.863, 12.98], [9.352, 3.821, 14.984], [7.45, 9.628, 14.523]]}, "structure_after_r2SCAN": {"cell_angstrom": [10.5, 10.5, 29.0], "elements": "O O Si O O O O Si Si O O Si O O O Si O O Si Si Si O O Si O O O Si O O Si Si O O O O O Si Si O O O Si Si O O Si O O Si O O O O O O O O O Si O Si Si O O O O Si Si O O Si Hf O O O Hf Hf O O O Hf O Hf O Hf Hf O O Hf Hf O O O O Hf O O O O Hf Hf O Hf Hf O O O O O O O O O Hf Hf Hf Hf O O O O O Hf O O Hf O O O O Hf O O O Hf Hf O O O Hf O O O B B O Sn Sn O B O O O O O O B B O O O O O B", "tags": "100010111010110001101101111100110011101101010001000101011110010100001000112212121111212222222122211212122112112211121222122111111112122211221221111111111111111111111", "positions_angstrom": [[8.204, 0.785, 10.695], [0.514, 7.755, 8.1], [7.578, 5.099, 6.138], [5.448, 2.96, 7.492], [10.383, 0.422, 11.678], [6.96, 9.418, 5.921], [8.563, 7.48, 11.422], [9.727, 3.48, 12.009], [2.604, 0.563, 9.526], [1.35, 4.02, 5.554], [1.775, 9.311, 12.667], [0.034, 3.964, 6.538], [1.182, 1.292, 9.755], [2.933, 2.762, 11.886], [3.249, 5.728, 5.784], [6.077, 6.374, 8.392], [7.47, 6.648, 5.564], [9.793, 6.076, 9.712], [10.029, 1.191, 10.233], [3.808, 7.034, 6.548], [3.894, 4.006, 11.415], [5.17, 4.215, 12.364], [5.039, 7.69, 5.719], [9.801, 9.9, 15.6], [0.73, 6.808, 11.744], [4.661, 6.753, 14.174], [5.809, 0.957, 10.836], [7.013, 7.654, 10.936], [6.71, 7.757, 7.825], [0.316, 5.029, 7.73], [6.876, 0.165, 9.862], [3.163, 9.235, 11.874], [4.504, 6.445, 7.922], [2.979, 3.756, 7.625], [9.712, 2.788, 10.577], [3.249, -0.007, 10.901], [9.287, 5.026, 12.065], [4.164, 3.02, 8.449], [9.725, 6.383, 11.282], [10.474, 10.002, 14.172], [4.05, 3.232, 5.301], [1.953, 6.111, 9.512], [5.555, 2.891, 5.886], [0.807, 0.053, 12.933], [9.461, 0.794, 8.732], [3.743, 1.508, 8.857], [9.966, 0.881, 7.202], [6.826, 9.081, 10.216], [0.534, 10.145, 6.89], [2.902, 4.169, 6.034], [2.411, 9.718, 8.629], [6.4, 6.466, 9.984], [6.595, 4.036, 5.374], [0.035, 3.677, 18.702], [0.008, 2.388, 6.926], [4.342, 9.223, 12.978], [6.228, 7.552, 12.328], [2.962, 5.304, 11.718], [3.149, 7.824, 11.094], [0.559, 6.25, 8.74], [9.084, 4.483, 5.972], [5.323, 8.071, 13.544], [1.488, 8.949, 7.544], [4.354, 3.83, 9.86], [8.576, 0.774, 6.392], [6.12, 1.372, 5.711], [6.996, 5.216, 7.673], [7.029, 0.372, 6.647], [2.197, 6.528, 11.056], [2.605, 8.134, 6.658], [6.599, 0.377, 8.271], [6.583, 7.89, 6.2], [10.062, 2.73, 16.58], [2.648, 8.521, 19.922], [6.362, 5.098, 23.654], [1.443, -0.15, 21.848], [4.222, 3.373, 19.552], [2.554, 8.597, 22.13], [8.353, 9.189, 15.454], [9.22, 3.348, 21.649], [0.167, 6.43, 18.386], [1.556, 4.941, 18.139], [7.874, 8.674, 20.018], [8.773, 3.378, 19.472], [3.92, 1.6, 23.618], [1.237, 8.278, 18.148], [-0.033, -0.154, 23.235], [3.973, -0.149, 21.654], [9.168, 1.6, 23.609], [2.557, 1.6, 22.139], [7.804, 5.097, 22.126], [9.167, 5.102, 23.605], [6.363, 8.593, 23.654], [7.834, -0.184, 18.032], [1.111, 1.598, 23.662], [5.218, -0.156, 23.239], [3.97, 3.347, 21.655], [10.364, 8.658, 19.535], [3.174, 1.578, 19.975], [6.689, 3.345, 21.847], [3.998, 6.879, 19.444], [5.217, 6.845, 23.232], [1.548, 1.579, 16.793], [5.218, 3.346, 23.24], [7.806, 1.597, 22.132], [8.113, 5.167, 19.981], [5.82, 2.495, 18.973], [1.44, 3.348, 21.849], [1.215, 4.08, 16.368], [5.173, 8.537, 19.801], [9.217, 6.846, 21.643], [6.69, -0.154, 21.845], [5.268, -0.123, 18.06], [6.901, 1.295, 15.551], [6.622, 1.394, 17.5], [-0.035, 3.348, 23.238], [6.558, 8.637, 18.306], [2.554, 5.099, 22.132], [1.109, 5.1, 23.656], [9.221, -0.149, 21.647], [5.135, 5.195, 18.887], [3.968, 6.845, 21.648], [6.362, 1.594, 23.658], [3.854, -0.275, 19.478], [8.217, 1.549, 20.083], [0.263, 0.811, 18.633], [9.208, -0.157, 19.497], [7.912, 7.243, 17.918], [3.449, 3.917, 14.553], [2.741, 5.095, 19.987], [2.62, 6.769, 17.913], [-0.035, 6.847, 23.23], [5.254, 7.12, 17.688], [1.436, 6.848, 21.838], [3.92, 8.596, 23.604], [7.804, 8.596, 22.124], [5.174, 4.856, 14.264], [8.263, 2.773, 17.646], [6.688, 6.847, 21.837], [1.112, 8.594, 23.654], [9.039, 6.957, 19.424], [9.169, 8.598, 23.6], [3.918, 5.1, 23.61], [2.299, -0.312, 18.071], [5.686, 1.613, 15.013], [5.34, 5.712, 17.537], [1.697, 1.372, 13.371], [2.971, 2.857, 16.046], [6.981, 1.239, 12.407], [5.358, 4.989, 16.453], [1.811, 2.529, 12.6], [7.062, 4.176, 14.403], [5.495, 1.741, 13.695], [4.743, 1.831, 16.06], [7.668, 10.175, 13.368], [0.21, 9.022, 16.653], [6.219, 8.79, 14.708], [8.207, 3.562, 14.206], [1.382, 0.71, 17.842], [9.624, 0.91, 16.125], [3.149, 3.551, 17.912], [0.71, 3.362, 12.626], [8.446, 2.789, 12.954], [9.276, 3.574, 15.034], [7.411, 9.442, 14.48]]}, "run_times": ["melt and quench of 2 cells with the learned potential PET-MAD, 64 runs (165 atoms): 3,891 to 7,274 s each on 4 vCPUs (AMD EPYC).", "r²SCAN relaxation, 127 runs (165 atoms): 132 to 909 s each on 16 vCPUs (AMD EPYC, Intel Xeon).", "HSE06 single point, 4 runs (165 atoms): 714 to 772 s each on 16 vCPUs (Intel Xeon)."]}